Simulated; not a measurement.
{"formula": "Mg6BiSb", "space_group": "Amm2", "property": "relaxed structure and formation energy", "method": {"name": "r²SCAN+rVV10", "program": "dft"}, "notes": ["A learned potential took the relaxation's first steps, and DFT finished it. No distortion of lower symmetry was looked for, except any that an order of spins or orbitals brings, so the crystal may be unstable against one.", "The values with spin–orbit coupling rest on a further run, with no atom moved. All the others leave it out.", "The hull is built from a list of measured and predicted phases of these elements, in the same method. Most of those were relaxed by a learned potential and then loosely by DFT, which in a few left the potential's cell as it was.", "Without spin–orbit coupling, which lowers free atoms of Tl, Pb, Bi and Po, the cohesive energy is too high.", "The states at the Fermi level are averaged over about 0.1 eV.", "A label such as Mg1 counts that element's sites, in the structure's order.", "The relaxed crystal is itself among the listed phases, one from the Materials Project."], "caution": "Some of these results are doubtful; see the notes after them.", "values": {"formation_energy_eV_per_atom": -0.092, "energy_above_hull_meV_per_atom": 159, "cohesive_energy_eV_per_atom": 2.12, "band_gap_eV": 0.0, "states_at_fermi_level_per_eV_per_atom": 0.49, "unenhanced_sommerfeld_coefficient_mJ_per_K2_per_mol_of_atoms": 1.15, "density_g_per_cm3": 4.02, "volume_Å3_per_atom": 24.6, "magnetic_order": "none", "formation_energy_with_spin_orbit_eV_per_atom": -0.083, "band_gap_with_spin_orbit_eV": 0.0, "states_at_fermi_level_with_spin_orbit_per_eV_per_atom": 0.48, "dimensions_of_bonding": 3, "is_polar": true, "nearest_neighbours_Å": {"Mg–Mg": 2.94, "Mg–Sb": 2.96, "Mg–Bi": 3.08}, "neighbours": {"Mg1": "8 Mg (2 at 3.11, 2 at 3.19 and 4 at 3.21 Å) and 2 Bi at 3.11 Å", "Mg2": "10 Mg (8 at 3.11 to 3.21 and 2 at 3.71 Å) and 2 Sb at 3.14 Å [anticuboctahedron]", "Mg3": "7 Mg at 3.00 to 3.44 Å, 2 Sb at 3.04 Å and 1 Bi at 3.11 Å", "Mg4": "8 Mg at 2.94 to 3.71 Å, 1 Sb at 2.96 Å and 2 Bi at 3.08 Å", "Bi": "8 Mg (4 at 3.08 and 4 at 3.11 Å)", "Sb": "8 Mg (2 at 2.96, 4 at 3.04 and 2 at 3.14 Å)"}, "lowest_mixture_of_other_formulas": [{"formula": "Mg", "share_of_atoms": 0.375}, {"formula": "Mg3Bi2", "space_group": "P-3m1", "share_of_atoms": 0.312, "formation_energy_eV_per_atom": -0.31, "structure_is_from": "the Materials Project"}, {"formula": "Mg3Sb2", "space_group": "Ia-3", "share_of_atoms": 0.312, "formation_energy_eV_per_atom": -0.492, "structure_is_from": "the Materials Project"}], "energy_above_that_mixture_meV_per_atom": 159}, "structure": {"cell": {"a": 5.207, "b": 6.076, "c": 12.437}, "sites": [["Mg", "2a", 0, 0, 0], ["Mg", "2b", 0.5, 0, 0.1364], ["Mg", "4d", 0, 0.2465, 0.2261], ["Mg", "4e", 0.5, 0.2422, 0.9068], ["Bi", "2a", 0, 0, 0.4453], ["Sb", "2b", 0.5, 0, 0.6999]], "relaxed_in": "r²SCAN+rVV10", "before_relaxation": {"source": "a calculated one from the Alexandria database", "space_group": "Amm2", "cell": {"a": 5.171, "b": 6.226, "c": 12.557}, "sites": [["Mg", "2a", 0, 0, 0], ["Mg", "2b", 0.5, 0, 0.1346], ["Mg", "4d", 0, 0.2428, 0.2255], ["Mg", "4e", 0.5, 0.2399, 0.9045], ["Bi", "2a", 0, 0, 0.4514], ["Sb", "2b", 0.5, 0, 0.6948]]}}, "notes_on_the_results": {"notes": ["In a separate calculation of its elastic constants at 0 K, a strain lowered the structure's energy, so it came out mechanically unstable. These values are for it undistorted.", "The formation energy is relative to hcp Mg, rhombohedral Bi and rhombohedral Sb.", "The Mg₃Sb₂ in the mixture lies 7 meV per atom below its usual form, which is in space group P-3m1 (COD 1539534).", "Learned potentials relaxed some other structures of this formula and put them higher, and DFT didn't calculate them, so one may still be lower.", "No moments survive from a start with parallel spins. The first, coarse run had moments, which died in the relaxation."], "on_the_method": {"known_error": "On compounds with a large volume per atom in our tests, it missed measured formation enthalpies by 0.06 eV per atom and volumes by 1.7% on average. Its competing phases and elements may have used any of our builds. Put on one zero, their energies agreed within 0.13 meV per atom in nine of ten, but about one magnetic run in fifty ended in another state."}}, "run_times": {"relaxation_and_ground_state": ["The learned potential PET-MAD, first guess at the structure, which DFT may not use (8 atoms): 12 s on 4 vCPUs (AMD EPYC).", "r²SCAN+rVV10 single point, 4 runs (8 atoms): from 11 s (160 k-points, light settings) to 30 s (160 k-points, spin-polarised, light settings) on 4 vCPUs (Intel Xeon), summing to 90 s.", "r²SCAN+rVV10 relaxation (8 atoms, 200 k-points, spin-polarised, 7 steps): 22 s on 16 vCPUs (Intel Xeon).", "r²SCAN+rVV10 single point with band energies (8 atoms, 240 k-points, bands at 179 k-points): 12 s on 16 vCPUs (Intel Xeon).", "r²SCAN+rVV10 single point with density of states (8 atoms, 90 k-points, 720-point k-mesh for the density of states): 10 s on 16 vCPUs (Intel Xeon).", "r²SCAN+rVV10+SOC single point with density of states (8 atoms, 90 k-points, 720-point k-mesh for the density of states): 26 s on 16 vCPUs (Intel Xeon).", "Together these used 25 vCPU-minutes."]}}